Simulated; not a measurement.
{"formula": "ScRhIrGa", "space_group": "F-43m", "property": "relaxed structure and formation energy", "method": {"name": "r²SCAN", "program": "our DFT code", "known_error": "On alloys and other crystals with few anions or none in our tests, it missed measured formation enthalpies by 0.05 eV per atom and volumes by 1.5% on average. Its competing phases and elements may have used one too. Put on one zero, their energies agreed within 0.13 meV per atom in nine of ten, but about one magnetic run in fifty ended in another state."}, "notes": ["A learned potential took the relaxation's first steps, and DFT finished it. No distortion of lower symmetry was looked for, except any that an order of spins or orbitals brings, so the crystal may be unstable against one.", "The values with spin–orbit coupling rest on a further run, with no atom moved. All the others leave it out. In our tests on six compounds, our DFT code and VASP differed by 0.01 eV per atom on average in the coupling's effect on the formation energy.", "The hull is built from a list of measured and predicted phases of these elements, in the same method. Most of those were relaxed by a learned potential and then loosely by DFT, which in a few left the potential's cell as it was.", "In our tests the cohesive energies of 22 transition metals missed by 0.4 eV per atom on average, and a compound carries its elements' errors in proportion.", "The states at the Fermi level are averaged over about 0.1 eV.", "Our list of phases has no other structure of this formula, so none was compared."], "structure": {"cell": {"a": 6.201}, "sites": [["Sc", "4a", 0, 0, 0], ["Rh", "4c", 0.25, 0.25, 0.25], ["Ir", "4d", 0.75, 0.75, 0.75], ["Ga", "4b", 0.5, 0.5, 0.5]], "relaxed_in": "r²SCAN", "before_relaxation": {"source": "a calculated one from the Open Quantum Materials Database", "space_group": "F-43m", "cell": {"a": 6.253}, "sites": [["Sc", "4a", 0, 0, 0], ["Rh", "4c", 0.25, 0.25, 0.25], ["Ir", "4d", 0.75, 0.75, 0.75], ["Ga", "4b", 0.5, 0.5, 0.5]]}}, "values": {"formation_energy_eV_per_atom": -0.959, "energy_above_hull_meV_per_atom": 0, "cohesive_energy_eV_per_atom": 5.82, "band_gap_eV": 0.0, "states_at_fermi_level_per_eV_per_atom": 0.11, "unenhanced_sommerfeld_coefficient_mJ_per_K2_per_mol_of_atoms": 0.26, "density_g_per_cm3": 11.41, "volume_Å3_per_atom": 14.9, "magnetic_order": "none", "formation_energy_with_spin_orbit_eV_per_atom": -0.944, "band_gap_with_spin_orbit_eV": 0.0, "states_at_fermi_level_with_spin_orbit_per_eV_per_atom": 0.11, "dimensions_of_bonding": 3, "is_polar": false, "nearest_neighbours_Å": {"Rh–Ga": 2.69, "Sc–Ir": 2.69}, "neighbours": {"Sc": "4 Ir at 2.69 Å, 4 Rh at 2.69 Å and 6 Ga at 3.10 Å", "Rh": "4 Ga at 2.69 Å, 4 Sc at 2.69 Å and 6 Ir at 3.10 Å", "Ir": "4 Sc at 2.69 Å, 4 Ga at 2.69 Å and 6 Rh at 3.10 Å", "Ga": "4 Rh at 2.69 Å, 4 Ir at 2.69 Å and 6 Sc at 3.10 Å"}, "lowest_mixture_of_other_formulas": [{"formula": "ScIr2Ga", "space_group": "Fm-3m", "share_of_atoms": 0.5, "formation_energy_eV_per_atom": -0.872, "structure_is_from": "the Materials Project"}, {"formula": "ScRh2Ga", "space_group": "Fm-3m", "share_of_atoms": 0.5, "formation_energy_eV_per_atom": -1.038, "structure_is_from": "the Materials Project"}], "energy_above_that_mixture_meV_per_atom": -4}, "notes_on_the_results": {"notes": ["The formation energy is relative to hcp Sc (ferromagnetic in r²SCAN, unlike the real metal; the moments lower it by about 40 meV per atom), fcc Rh, fcc Ir and α-Ga.", "The relaxed crystal is itself among the listed phases, one from Alexandria.", "No lower state came from starting with parallel spins.", "Its electrons could fill whole bands, but these overlap the next by at least 1.05 eV."]}, "run_times": {"relaxation_and_ground_state": ["The learned potential PET-MAD, first guess at the structure, which DFT may not use (4 atoms): 15 s on 4 vCPUs (AMD EPYC).", "Our DFT code, r²SCAN single point, 4 runs (4 atoms): from 6 s (8×8×8 k-mesh, light settings) to 9 s (8×8×8 k-mesh, spin-polarised, light settings) on 4 vCPUs (AMD EPYC), summing to 32 s.", "Our DFT code, r²SCAN relaxation, 2 runs (4 atoms): 8 s (9×9×9 k-mesh, 4 steps) and 15 s (15×15×15 k-mesh, 2 steps) on 4 vCPUs (AMD EPYC).", "Our DFT code, r²SCAN single point with band energies (4 atoms, 9×9×9 k-mesh, bands at 132 k-points): 13 s on 4 vCPUs (AMD EPYC).", "Our DFT code, r²SCAN single point with density of states (4 atoms, 13×13×13 k-mesh): 11 s on 4 vCPUs (AMD EPYC).", "Our DFT code, r²SCAN+SOC single point with density of states (4 atoms, 13×13×13 k-mesh): 10 s on 16 vCPUs (AMD EPYC).", "Together these used 8.9 vCPU-minutes."]}}